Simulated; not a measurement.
{"formula": "La3ZrO", "space_group": "Pm-3m", "property": "Bader charges", "method": {"name": "r²SCAN+rVV10, with Bader's analysis of the density", "program": "our DFT code", "known_error": "In our tests on over 100 crystals, our DFT code's and VASP's mean charges of an element differed by 0.01 e in the median, and by about 0.3 e at most, in perchlorates, where our DFT code's match a calculation with all the electrons."}, "notes": ["A Bader charge is not an oxidation state: in a salt it's usually smaller, and in an alloy it also counts how the atoms share the space.", "Our own script averages the atoms' charges, and gives any maximum of the density on a bond between two like atoms of a non-metal or metalloid to those atoms.", "Electrons between the atoms, as in an electride, count as an atom's unless the density has a maximum there."], "structure": {"cell": {"a": 5.065}, "sites": [["La", "3c", 0, 0.5, 0.5], ["Zr", "1a", 0, 0, 0], ["O", "1b", 0.5, 0.5, 0.5]], "relaxed_in": "r²SCAN+rVV10", "starting_structure": "a calculated one from the Alexandria database"}, "values": {"mean_charges_e": {"La": 0.74, "Zr": -0.76, "O": -1.45}, "mean_basin_volumes_Å3": {"La": 27.2, "Zr": 36.1, "O": 12.1}}, "ground_state": {"method": "r²SCAN+rVV10", "program": "our DFT code", "energy_above_hull_meV_per_atom": 87, "magnetic_order": "none"}, "run_times": {"this_property": ["Our DFT code, r²SCAN+rVV10 single point with Bader charges (5 atoms, 686 k-points): 13 s on 4 vCPUs (AMD EPYC)."]}}